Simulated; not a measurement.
{"formula": "K2InP2S7", "space_group": "C2/m", "property": "spin–orbit splittings at the band edges", "method": {"name": "r²SCAN with spin–orbit coupling", "program": "dft", "known_error": "In our tests on 11 semiconductors with no atom heavier than tellurium, r²SCAN's split-off energies were typically 5% under the measured ones (in Carrier and Wei, arXiv:cond-mat/0403409), while its gaps are usually too narrow, and its spin splittings have had only one test against measurement (Sakano et al., arXiv:1205.3005)."}, "notes": ["The bands, and so the gap, were made self-consistent with spin–orbit coupling, with no atom moved.", "The crystal has an inversion, which with time reversal keeps every level twofold, so no band's spins are split.", "Coordinates of k are in the reciprocal axes of the conventional cell.", "The remaining notes are on the crystal's structure and ground state.", "The gap in r²SCAN+rVV10 is typically 20 to 30% too narrow, by our tests."], "values": {"r²SCAN_gap_without_the_coupling_eV": 2.33, "r²SCAN_gap_with_the_coupling_eV": 2.33, "valence_top_at": "near k = (0.17, 0, −0.08)", "conduction_bottom_at": "zone-boundary point k = (1, 0, 0)", "valence_spin_splitting_meV": 0, "valence_spin_splitting_coefficient_α_eV_Å": 0, "conduction_spin_splitting_meV": 0, "conduction_spin_splitting_coefficient_α_eV_Å": 0}, "structure": {"cell": {"a": 14.069, "b": 10.632, "c": 8.605, "beta": 109.15}, "sites": [["K", "8j", 0.1713, 0.2157, 0.6592], ["In", "4g", 0, 0.3116, 0], ["P", "4i", 0.0625, 0, 0.9419], ["P", "4i", 0.3893, 0, 0.6801], ["S", "4i", 0.006, 0, 0.6989], ["S", "4i", 0.267, 0, 0.4805], ["S", "4i", 0.3575, 0, 0.9032], ["S", "8j", 0.029, 0.3378, 0.3077], ["S", "8j", 0.1467, 0.1563, 0.0374]], "relaxed_in": "r²SCAN+rVV10", "starting_structure": "a measured one from the Crystallography Open Database"}, "ground_state": {"method": "r²SCAN+rVV10", "program": "dft", "energy_above_hull_meV_per_atom": 0, "magnetic_order": "none"}, "notes_on_the_results": {"notes": ["Without the coupling, neither edge is a threefold level that lies clear of the other bands, so no split-off energy is given."]}, "run_times": {"this_property": ["r²SCAN single point (24 atoms, 18 k-points): 20 s on 4 vCPUs (AMD EPYC).", "r²SCAN single point (24 atoms, 75 k-points): 12 s on 16 vCPUs (AMD EPYC).", "r²SCAN single point with band energies, 3 runs (24 atoms, 18 k-points): from 12 s (bands at 17 k-points) to 21 s (bands at 68 k-points) on 16 vCPUs (AMD EPYC), summing to 46 s.", "r²SCAN+SOC single point with band energies (24 atoms, 18 k-points, with a search for the band edges over many further k-points): 24 s on 16 vCPUs (AMD EPYC).", "Together these used 23 vCPU-minutes."]}}